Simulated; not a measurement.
{"fragment": "CH3C", "formula": "C2H3", "face": "C54-TiSi₂(111)", "about": "Part of a network of reactions for the thermal atomic layer deposition of TiSi2 on itself. The slab was cut from the crystal at rev-vdW-DF2's lattice (a = 4.805, b = 8.267, c = 8.541 Å), and is 6.9 Å thick, with its lowest 42% of atoms held and Si outermost. In rev-vdW-DF2 it had the lowest surface energy of 26 endings of 9 low-index faces that aren't polar, each in its smallest cell, at chemical potentials midway between those of the film's equilibria with its two neighbouring solids. In rev-vdW-DF2's tests of this slab with Cl, CO and an adatom, a finer k-mesh than the energies' moved an energy of adsorption by up to 0.01 eV (1.1%), a wider cell (where the site was the same) by 0.006 eV (0.5%), and more held layers by 0.04 eV (3.5%), where the percentages are of those energies' mean size. The film is taken to be this form of the crystal, though it may grow in another, or be amorphous.", "method": "Plane-wave PAW DFT. rev-vdW-DF2 made the structures and vibrations, from starts that learned potentials proposed, and r²SCAN+rVV10, optB88-vdW and RPBE are single points on those structures. optB88-vdW is close kin to rev-vdW-DF2, so their agreement shows little, and RPBE has no dispersion, so it binds large fragments too weakly. A star marks what is adsorbed. Each fragment is alone in its cell on a clean face, where a film that grows is crowded and rough. Energies are electronic, with no zero-point energy unless they say so. The slab is Ti24Si48, with its lowest 30 atoms held, in a cell of 1.36 nm² by 22.5 Å, with a dipole correction. Its k-mesh is 2×2 shifted for structures and 3×3 for energies, which are extrapolated from a Gaussian smearing of 0.2 eV. Each energy had a search for lower electronic states. rev-vdW-DF2's also tested for a magnet, and the other methods have spin only where it found one. Free molecules and solids were relaxed in rev-vdW-DF2 too, in cells and meshes of their own, and each method has one cutoff for them and the slab. Atoms count as bonded within 1.22 times the sum of their covalent radii plus 0.1 Å, and hollows of different stacking aren't told apart. Wavenumbers are with the slab held still, so by the reduced mass the stretch of a bond to one of its atoms is too low, by up to about half where that atom is much the lighter.", "search": "The learned potential PET-MAD relaxed 40 starts, which were made by docking it at random sites. It then tried 16 changes to the lowest. Another learned potential relaxed 96 more starts. DFT relaxed 5 of the proposed structures.", "known_errors": ["Against 9 binding energies of H, O and small molecules on Ru, Rh and Ir, derived from measurements, the mean absolute error was 0.33 eV (29% of the mean size) in rev-vdW-DF2, 0.49 (43%) in r²SCAN+rVV10, 0.33 (29%) in optB88-vdW and 0.29 (25%) in RPBE. In rev-vdW-DF2, all of them were too strong. RPBE's error is mostly that of NH₃ and two alkanes, which it binds too weakly or not at all. In rev-vdW-DF2, 7 differences between them of over 0.2 eV (0.61 on average) were 25% off, and 100% had the right sign. So rev-vdW-DF2 missed our pass mark (0.2 eV and 25%, with differences under 50% off and 85% right in sign). Trends between faces are barely tested. No measured case had a halogen, a precursor or a large ligand, or was on Mo or a compound.", "A random 75 early fragments were searched again, about three times as hard and from another seed. In rev-vdW-DF2 that found a state over 0.1 eV lower (3% of a mean formation energy) in 6 of them, by at most 0.8 eV. The larger ones among them had had about 50 to 65 starts on PET-MAD, where later ones have 112."], "first_starts_that_became_something_else_on_PET-MAD": {"CH2C* + H*": 1}, "formation_energy_eV": {"reaction": "2 CH4(g) → CH3C* + 2.5 H2(g)", "rev-vdW-DF2": 1.86, "r²SCAN+rVV10": 2.11, "optB88-vdW": 1.88, "RPBE": 2.6, "range": "0.74 eV, 35% of their mean size (0.25 eV without RPBE)", "signs": "agree"}, "in_rev-vdW-DF2": {"bonded": "C to 2 Si and 2 Ti", "bonds_to_the_slab_Å": {"C1–Si(s)": [1.89, 1.91], "C1–Ti(s)": [2.23, 2.42]}, "own_bonds_Å": {"C1–C2": 1.55, "C2–H3": 1.1, "C2–H4": 1.1, "C2–H5": 1.1}, "bader_charge_e": -1.72, "bader_charges_e": {"C1": -1.76, "C2": 0.03, "H3": -0.0, "H4": 0.01, "H5": 0.01}, "work_function_eV": {"clean": 4.68, "with_it": 4.54}, "d_band_centre_of_the_bonded_atoms_when_clean_eV": 1.08, "largest_move_of_a_slab_atom_Å": 0.28, "wavenumbers_cm-1": "100 120 207 287 351 613 960 983 1016 1350 1415 1422 2888 2942 2965", "poses_and_their_eV_above_it_on_the_structures_mesh": [["C to 2 Si and 2 Ti", 0.0], ["C to 2 Si and 1 Ti", 0.06], ["C to 2 Si and 2 Ti", 0.1]], "structure_Å": "C1 0.00 0.00 0.29; C2 0.34 -0.16 1.79; H3 0.00 0.70 2.40; H4 -0.14 -1.06 2.21; H5 1.43 -0.26 1.94; Ti(s) 1.23 0.63 -1.69; Ti(s) -1.83 -0.11 -0.98; Si(s) 0.19 -1.61 -0.68; Si(s) -0.41 1.86 0.08"}, "run_times": ["a search for a fragment's poses with the learned potential PET-MAD (77 atoms): 289 s on 16 vCPUs (AMD EPYC).", "relaxations with a learned potential, and not DFT (77 atoms): 14 s on one shared H100.", "rev-vdW-DF2 relaxation of a slab, 6 runs (72 to 77 atoms): 25 to 106 s each on 16 vCPUs (AMD EPYC).", "rev-vdW-DF2 single point on a slab, with a search for lower electronic states, 4 runs (72 to 77 atoms): 15 to 191 s each on 16 vCPUs (AMD EPYC).", "r²SCAN+rVV10 single point on a slab, with a search for lower electronic states, 2 runs (72 to 77 atoms): 68 to 205 s each on 16 vCPUs (AMD EPYC).", "optB88-vdW single point on a slab, with a search for lower electronic states, 2 runs (72 to 77 atoms): 23 to 73 s each on 16 vCPUs (AMD EPYC, Intel Xeon).", "RPBE single point on a slab, with a search for lower electronic states, 2 runs (72 to 77 atoms): 31 to 55 s each on 16 vCPUs (AMD EPYC).", "rev-vdW-DF2 force constants of an adsorbate by finite differences in the DFT code (77 atoms): 319 s on 16 vCPUs (AMD EPYC)."]}